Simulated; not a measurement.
{"formula": "Rb2Li2ThO4", "space_group": "C2/m", "property": "orbital make-up of the electronic states", "method": {"name": "r²SCAN, with Löwdin's projections of the states", "program": "our DFT code", "known_error": "In our tests on 61 crystals, our DFT code and VASP agreed within 0.05 eV on a centre and 1 point on a share nine times in ten, but another choice of orbitals often changes a share by 10 to 60% of itself, and typically moves a centre by 0.1 eV, or by 0.3 for an early metal's d and 0.7 for a metal's p."}, "notes": ["Our DFT code projects the states on free atoms' orbitals, made orthogonal by Löwdin's method, and our own script averages over energy, so counts and shares are approximate.", "A shell's centre is the mean energy of the middle 80% of its filled states, over all its element's atoms, and its marks are the means around their 10% and 90% points. Its count includes its share of the bonds, so a formally empty shell has one too.", "What a shell has below the lowest energy that is counted, as in the 2s bands of N, O and F, is left out, so its count can be short.", "Energies are from the valence-band top, and states are counted down to −12 eV, or −17 for Rb 4p. A shell may have gaps between its marks, so its centre is a mean and needn't be a level. Weight in a distant band can pull a mark far out, and the centre too.", "The shares of the highest filled and the lowest empty state are means over any states that are degenerate with them. Those within 0.3 eV can differ, since a flatter band nearby can outweigh that state.", "In reality the 5f states of Th are much changed by spin–orbit coupling and by correlation, which are left out, so their figures are only a rough guide.", "The d shell of Th is wide enough to take in part of the neighbours' states, so its weight in the filled states can be too high.", "The f shell of Th is empty in the free atom, so its count is mixed in from other states, and its weight in the filled states depends much on the projection.", "These states are calculated without spin–orbit coupling, which would split Rb 4p, Th 5f and Th 6d.", "The remaining notes are on the crystal's structure and ground state.", "The gap in r²SCAN is typically 20 to 30% too narrow, by our tests.", "With spin–orbit coupling a gap in r²SCAN is usually too narrow, so it needn't be nearer the real one than the gap without."], "caution": "Some of these results are doubtful; see the notes after them.", "structure": {"cell": {"a": 12.784, "b": 3.624, "c": 6.733, "beta": 111.45}, "sites": [["Rb", "4i", 0.1429, 0, 0.577], ["Li", "4i", 0.3153, 0, 0.0203], ["Th", "2a", 0, 0, 0], ["O", "4i", 0.1935, 0, 0.1246], ["O", "4i", 0.4797, 0, 0.2065]], "relaxed_in": "r²SCAN", "starting_structure": "a calculated one from the Alexandria database"}, "values": {"filled_shells": {"Rb 4p": {"electrons_per_atom": 5.9, "centre_eV": -10.38, "lower_mark_eV": -10.8, "upper_mark_eV": -10.0}, "Th 6d": {"electrons_per_atom": 1.5, "centre_eV": -2.08, "lower_mark_eV": -2.8, "upper_mark_eV": -1.0}, "Th 5f": {"electrons_per_atom": 0.7, "centre_eV": -0.97, "lower_mark_eV": -1.9, "upper_mark_eV": -0.2}, "O 2p": {"electrons_per_atom": 5.1, "centre_eV": -1.23, "lower_mark_eV": -2.3, "upper_mark_eV": -0.3}}, "shares_within_0.3_eV_of_the_valence_band_top_percent": {"O 2p": 86, "Th 5f": 4, "the rest": 9}, "shares_within_0.3_eV_of_the_conduction_band_bottom_percent": {"O 2p": 5, "Th 6d": 3, "Th 5f": 1, "the rest": 92}, "shares_of_the_highest_filled_state_percent": {"O 2p": 86, "Th 5f": 5, "the rest": 9}, "shares_of_the_lowest_empty_state_percent": {"O 2p": 3, "Th 6d": 2, "the rest": 95}}, "ground_state": {"method": "r²SCAN", "program": "our DFT code", "energy_above_hull_meV_per_atom": 17, "magnetic_order": "none"}, "notes_on_the_results": {"notes": ["The highest energy at which Rb 4p holds most of the states is −9.83 eV, and the next band begins 7.05 eV above that.", "The rest of the states lies in shells that aren't named, such as most elements' outer s, or in no orbital, as between the atoms. At the conduction-band bottom it is so large that the named shells are a poor description. Most metals' empty p shells aren't projected on, so their neighbours' counts and shares take in part of that weight."]}, "run_times": {"this_property": ["Our DFT code, r²SCAN single point with density of states (9 atoms, 196 k-points, 2,304-point k-mesh for the density of states): 19 s on 16 vCPUs (Intel Xeon)."]}}